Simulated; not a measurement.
{"formula": "Nb2NiB2", "space_group": "Cmmm", "property": "orbital make-up of the electronic states", "method": {"name": "r²SCAN, with Löwdin's projections of the states", "program": "our DFT code", "known_error": "In our tests on 61 crystals, our DFT code and VASP agreed within 0.05 eV on a centre and 1 point on a share nine times in ten, but another choice of orbitals often changes a share by 10 to 60% of itself, and typically moves a centre by 0.1 eV, or by 0.3 for an early metal's d and 0.7 for a metal's p."}, "notes": ["Our DFT code projects the states on free atoms' orbitals, made orthogonal by Löwdin's method, and our own script averages over energy, so counts and shares are approximate.", "A shell's centre is the mean energy of the middle 80% of its filled states, over all its element's atoms, and its marks are the means around their 10% and 90% points. Its count includes its share of the bonds, so a formally empty shell has one too.", "Energies are from the Fermi level, and states are counted down to −12 eV, or −17 for Nb 4d and B 2p. A shell may have gaps between its marks, so its centre is a mean and needn't be a level. Weight in a distant band can pull a mark far out, and the centre too.", "Densities of states are of both spins, and are converged to about 5%, except beside narrow peaks and in dips. Those at the Fermi level are averaged over about 0.1 eV, so beside a steep edge they take in its tail.", "The rest of the states lies in shells that aren't named, such as most elements' outer s, or in no orbital, as between the atoms. Most metals' empty p shells aren't projected on, so their neighbours' counts and shares take in part of that weight."], "caution": "The crystal's structure or ground state is in some doubt; see the notes after the results.", "values": {"filled_shells": {"Nb 4d": {"electrons_per_atom": 4.2, "centre_eV": -3.11, "lower_mark_eV": -6.9, "upper_mark_eV": -0.5}, "Ni 3d": {"electrons_per_atom": 8.7, "centre_eV": -2.12, "lower_mark_eV": -3.5, "upper_mark_eV": -0.6}, "B 2p": {"electrons_per_atom": 2.5, "centre_eV": -4.56, "lower_mark_eV": -8.6, "upper_mark_eV": -1.9}}, "states_at_the_fermi_level_per_eV_per_atom": 0.49, "mean_states_per_eV_per_atom_in_ranges_from_the_fermi_level": {"−1.5 to 0 eV": 0.6, "−0.3 to 0 eV": 0.72, "0 to 0.3 eV": 0.45, "0 to 1.5 eV": 0.45}, "shares_at_the_fermi_level_percent": {"Nb 4d": 55, "Ni 3d": 36, "B 2p": 5, "the rest": 5}, "states_at_the_fermi_level_per_eV_per_atom_of_its_element": {"Nb 4d": 0.66, "Ni 3d": 0.87, "B 2p": 0.058}}, "structure": {"cell": {"a": 3.06, "b": 11.131, "c": 3.311}, "sites": [["Nb", "4i", 0, 0.1351, 0], ["Ni", "2c", 0.5, 0, 0.5], ["B", "4j", 0, 0.2924, 0.5]], "relaxed_in": "r²SCAN", "starting_structure": "a calculated one from the Open Quantum Materials Database"}, "ground_state": {"method": "r²SCAN", "program": "our DFT code", "energy_above_hull_meV_per_atom": 77, "magnetic_order": "antiferromagnetic", "kind_of_order_is_decided_in_this_method": false}, "notes_on_the_results": {"notes": ["Within 1.5 eV of the Fermi level the density of states, per eV and atom and averaged over about 0.1 eV, is highest (0.84) at −0.25 eV. It stays above half of that from −1.23 to +0.72 eV. Within 1.5 eV of the Fermi level it is lowest (0.36) at −1.30 eV.", "The remaining notes are on the crystal's structure and ground state.", "The magnetic order is undecided, since the lowest states are too close to rank with confidence. Only some starts reach its moments, and DFT often gives such a metal moments that the real one lacks, so this one's may not be real."]}, "run_times": {"this_property": ["Our DFT code, r²SCAN single point with density of states (10 atoms, 448 k-points, 2,700-point k-mesh for the density of states, spin-polarised): 38 s on 16 vCPUs (AMD EPYC)."]}}